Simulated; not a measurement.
{"formula": "SiP2S6", "space_group": "R3", "property": "infrared spectrum", "method": {"name": "r²SCAN+rVV10, from the harmonic vibrations at Γ and the Born charges, with the response to a field in r²SCAN", "program": "dft", "known_error": "In our tests of r²SCAN on 200 measured infrared and Raman lines of 41 crystals, half of the frequencies were within 1.6% and nine in ten within 7%, soft ones worst, but no intensity was compared with a measurement."}, "notes": ["By symmetry, the optical modes are 8A + 8E, seen in both Raman and infrared spectra.", "Only a few kinds of bond are examined in naming a mode's motion, so it may also stretch others.", "The lines are at their harmonic, transverse frequencies. Stability away from Γ wasn't calculated. Intensities are areas, averaged over directions and for a mole of the formula as it's written. A relative one has the largest as 100. Brackets give the direction of the field that is absorbed. Only the main shares of the kinetic energy are given.", "The remaining notes are on the crystal's structure and ground state.", "The gap in r²SCAN+rVV10 is typically 20 to 30% too narrow, by our tests."], "structure": {"cell": {"a": 5.808, "c": 18.972}, "sites": [["Si", "3a", 0, 0, 0], ["P", "3a", 0, 0, 0.276], ["P", "3a", 0, 0, 0.3897], ["S", "9b", 0.0093, 0.3102, 0.0811], ["S", "9b", 0.0088, 0.6999, 0.9186]], "relaxed_in": "r²SCAN+rVV10", "starting_structure": "a calculated one from the Alexandria database"}, "values": {"infrared_active_lines": 16, "strongest_line_cm-1": 307, "its_intensity_km_per_mol": 1705, "total_intensity_km_per_mol": 3768, "highest_polar_longitudinal_frequency_cm-1": 582, "lines": [{"frequency_cm-1": 110, "symmetry": "E (⊥ c)", "relative_intensity": 0, "raman_active": true, "kinetic_energy": "S 92%"}, {"frequency_cm-1": 164, "symmetry": "E (⊥ c)", "relative_intensity": 19, "raman_active": true, "kinetic_energy": "S 89%"}, {"frequency_cm-1": 171, "symmetry": "A (∥ c)", "relative_intensity": 0, "raman_active": true, "kinetic_energy": "S 93%"}, {"frequency_cm-1": 177, "symmetry": "A (∥ c)", "relative_intensity": 0, "raman_active": true, "kinetic_energy": "S 100%"}, {"frequency_cm-1": 200, "symmetry": "A (∥ c)", "relative_intensity": 0, "raman_active": true, "kinetic_energy": "P 53%, S 24%, Si 23%"}, {"frequency_cm-1": 218, "symmetry": "E (⊥ c)", "relative_intensity": 3, "raman_active": true, "kinetic_energy": "S 83%, P 15%"}, {"frequency_cm-1": 264, "symmetry": "E (⊥ c)", "relative_intensity": 9, "raman_active": true, "kinetic_energy": "S 51%, Si 38%"}, {"frequency_cm-1": 285, "symmetry": "A (∥ c)", "relative_intensity": 0, "raman_active": true, "kinetic_energy": "S 97%"}, {"frequency_cm-1": 289, "symmetry": "E (⊥ c)", "relative_intensity": 1, "raman_active": true, "kinetic_energy": "S 80%, P 16%"}, {"frequency_cm-1": 307, "symmetry": "E (⊥ c)", "relative_intensity": 100, "raman_active": true, "kinetic_energy": "S 58%, Si 38%"}, {"frequency_cm-1": 384, "symmetry": "A (∥ c)", "relative_intensity": 0, "raman_active": true, "kinetic_energy": "S 89%"}, {"frequency_cm-1": 390, "symmetry": "A (∥ c)", "relative_intensity": 6, "raman_active": true, "kinetic_energy": "S 71%, Si 27%"}, {"frequency_cm-1": 480, "symmetry": "A (∥ c)", "relative_intensity": 14, "raman_active": true, "kinetic_energy": "S 44%, Si 32%, P 24%"}, {"frequency_cm-1": 555, "symmetry": "E (⊥ c)", "relative_intensity": 20, "raman_active": true, "kinetic_energy": "P 59%, S 41%", "motion": "stretches P–S"}, {"frequency_cm-1": 562, "symmetry": "E (⊥ c)", "relative_intensity": 48, "raman_active": true, "kinetic_energy": "P 58%, S 38%", "motion": "stretches P–S"}, {"frequency_cm-1": 573, "symmetry": "A (∥ c)", "relative_intensity": 0, "raman_active": true, "kinetic_energy": "P 87%", "motion": "stretches P–P"}]}, "ground_state": {"method": "r²SCAN+rVV10", "program": "dft", "energy_above_hull_meV_per_atom": 41, "magnetic_order": "none"}, "notes_on_the_results": {"notes": ["The Born charges, as means over directions and each element's atoms, are 3.59 for Si, 2.15 for P and −1.31 for S. A line's dipole needn't follow from the mean Born charges, since their principal values run from 2.48 to 4.15 for Si, from 0.69 to 2.87 for P and from −2.14 to −0.56 for S."]}, "run_times": {"this_property": ["r²SCAN+rVV10 finite-difference Γ-point phonons with their ground state (9 atoms, 98 k-points): 62 s on 16 vCPUs (Intel Xeon).", "r²SCAN DFPT permittivity and Born charges with their ground state (9 atoms, 98 k-points, further k-points of its own for the field's response): 17 s on 16 vCPUs (Intel Xeon).", "Together these used 21 vCPU-minutes."]}}